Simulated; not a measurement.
{"formula": "Na", "space_group": "Im-3m", "property": "relaxed structure and ground state", "method": {"name": "LDA", "program": "dft", "in_general": "The crystal is relaxed with density functional theory in a plane-wave PAW code, using LDA, the local density approximation, with spin. DFT starts from a learned potential's guess (PET-MAD or PET-OMat) where that lies near the starting structure, and from the starting structure too where the guess goes far. A few collinear magnetic orders are tried wherever a moment survives, and the relaxation keeps the starting symmetry unless such an order lowers it. All this is at 0 K, for perfectly ordered crystals, without zero-point energy, spin–orbit coupling, a Hubbard U or long-range dispersion forces."}, "structure": {"cell": {"a": 4.053}, "sites": [["Na", "2a", 0, 0, 0]], "relaxed_in": "LDA", "starting_structure": "a measured one from the Crystallography Open Database", "before_relaxation": {"space_group": "Im-3m", "cell": {"a": 4.235}, "sites": [["Na", "2a", 0, 0, 0]]}}, "values": {"volume_Å3_per_atom": 33.29, "density_g_per_cm3": 1.15, "formation_energy_eV_per_atom": 0.0, "band_gap_eV": 0.0, "magnetic_order": "none"}, "measured": ["Measured at 78 K: a = 4.235 Å (Barrett, Acta Crystallographica, 1956; COD 9011002). The relaxed volume is 12.3% smaller."], "notes_on_the_results": {"notes": ["Relaxed Na: space group Im-3m, 1 atom in the primitive cell, 33.29 Å³ per atom, 1.15 g/cm³", "Neighbours: Na has 14 Na (8 at 3.51 and 6 at 4.05 Å).", "Formation energy: 0.000 eV per atom, from bcc Na (space group Im-3m).", "Magnetism: no moments survive from a start with parallel spins.", "Band gap (LDA): none, so it is a metal. The density of states at the Fermi level, averaged over about 0.1 eV, is 0.44 per eV per atom."]}, "run_times": {"this_calculation": ["LDA single point (1 atom, 7×7×7 k-mesh, spin-polarised): 1 s on 4 vCPUs (AMD EPYC).", "LDA relaxation, 2 runs (1 atom): 2 s (19×19×19 k-mesh, 3 steps) and 3 s (14×14×14 k-mesh, 6 steps) on 4 vCPUs (AMD EPYC).", "LDA single point with band energies (1 atom, 11×11×11 k-mesh, bands at 232 k-points): 1 s on 4 vCPUs (AMD EPYC).", "Together these used 28 vCPU-seconds."]}}